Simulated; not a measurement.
{"material": "Cmmm Nb₅B₆(010) on Fm-3m YP(100)", "family": "joints between two conductors", "design": {"substrate": "YP", "film": "Nb5B6", "fit": 1}, "method": "One abrupt interface between two stoichiometric slabs in vacuum, at 0 K, with the film strained to the substrate. Indices are on the axes of each space group's standard setting. Each crystal was relaxed beforehand in r²SCAN+rVV10 in VASP. The learned potential PET-MAD ranked its faces and endings, and with D3 chose the arrangement, and but for magnetic metals and some other magnets set the film's thinning and inner displacements and each slab's far face, which DFT holds as they are. r²SCAN+rVV10 in our DFT code (PAW, 480 eV, dipole correction) relaxed up to 6 Å on each side of the interface, and the same atoms of each slab alone, for up to three pairs of endings. The values are those of the pair with the highest work of separation less the cost of its two cuts, which is the potential's less what the bare slabs gain in DFT.", "check_against_measurements": {"summary": "The works were compared with published values for 30 pairs. The 6 pairs of solid elements, whose values rest on estimated surface energies, were 0.27 J/m² off (root mean square), but the 24 of a metal on a carbide, nitride or boride, mostly measured as liquid drops and then raised by 28% (the median by which the solid metals' calculated surface energies exceed their liquids' measured surface tensions), were 1.3 J/m² too high on average, and their differences hardly beat predicting none (1.15 against 1.26 J/m²). The work functions of 41 faces, nearly all of elements, were 0.31 eV off, and 0.11 eV too low on average. Works between other compounds, and the distance, are unchecked. About a fifth of the library was added after this comparison: most of its magnets, ordered alloys and semimetals, every crystal of over 24 atoms, and those with Pr, Nd or a noble gas.", "properties": {"work of separation": {"bar": "missed, with an error in a change of 1.18 J/m², against a bar of 0.45 and 1.44 for predicting no change", "least_change_taken_as_resolved": "1.45 J/m²"}, "contact potential": {"bar": "missed, with an error in a change of 0.41 eV, against a bar of 0.30 and 0.82 for predicting no change", "least_change_taken_as_resolved": "0.45 eV"}}}, "warnings": ["Nothing tests how far the two crystals would react in time, or whether this interface could be grown. Other faces, endings or oxygen contents can give very different values."], "caution": "Some of these results are doubtful; see the notes after them.", "substrate": {"formula": "YP", "space_group": "Fm-3m", "lattice_lengths_A": [5.67, 5.67, 5.67], "face": "(100)", "cells_in_the_ending": 1, "outer_planes_before_relaxing": "YP, YP at 2.8 Å", "on_the_relaxed_bare_face": "each element's outermost atom lies at a depth of 0.0 Å for P and 0.1 Å for Y", "bare_work_function_eV": 4.02}, "film": {"formula": "Nb5B6", "space_group": "Cmmm", "lattice_lengths_A": [3.152, 22.757, 3.299], "face": "(010)", "cells_in_the_ending": 1, "outer_planes_before_relaxing": "Nb, B at 0.7 Å, B at 1.8 Å, Nb at 2.5 Å", "on_the_relaxed_bare_face": "each element's outermost atom lies at a depth of 0.0 Å for Nb and 0.8 Å for B", "note": "The lattice lengths are the unstrained crystal's, and the bare levels the strained film's.", "bare_work_function_eV": 4.21}, "fit": "8 cells of Nb₅B₆(010) on 5 of YP(100), with [101] along [01-3], in 80.4 Å² and 226 atoms; the film is strained by +0.6% and −3.9% in the plane and +1.0% along its normal", "values": {"work_of_separation_J_per_m2": 2.49, "shortest_distance_across_A": 2.57, "contact_potential_eV": 0.18}, "standard_errors": {"work_of_separation_J_per_m2": 0.03, "contact_potential_eV": 0.14, "shortest_distance_across_A": 0.02}, "definitions": {"work_of_separation_J_per_m2": "The energy to part the interface into two relaxed slabs, with the film still strained.", "shortest_distance_across_A": "The shortest distance between an atom of the substrate and one of the film.", "contact_potential_eV": "The film's work function less the substrate's, on the bare faces that join.", "standard_errors": "Rough allowances for tied endings, a field in a slab, charge in r²SCAN's bands or a semimetal's gap on the k-mesh. They aren't statistical, and leave out the method's own error."}, "search": ["the learned potential PET-MAD, with D3's dispersion, relaxed 32 placings of 2 pairs of endings, and has a work of separation of 2.57 J/m² for this one", "YP ends, before relaxing and in one cell of its face, in YP, YP at 2.8 Å", "Nb₅B₆ ends, before relaxing and in one cell of its face, in Nb, B at 0.7 Å, B at 1.8 Å, Nb at 2.5 Å"], "other_endings": ["in the same DFT with Nb₅B₆ ending in Nb, B at 0.7 Å, B at 1.7 Å, Nb at 2.6 Å, which ranks 0.07 J/m² behind: contact potential +0.18 eV and work of separation 2.43 J/m², with a bare work function of 4.20 eV for Nb₅B₆ and B–P nearest across (its joined cell's furthest atom, of P, moved 0.89 Å)", "another pair of endings ties with the first, in this ranking or in the potential's alone, so its values could have come first"], "bonding": "shortest distance across 2.57 Å (Nb–P, the film's atom first); contacts within 1.17 times their covalent radii and 0.7 Å of both atoms' shortest: Nb–P 11.2 per nm² at 2.57–3.17 Å, Nb–Y 5.0 per nm² at 2.99–3.00 Å, B–Y 1.2 per nm² at 3.12 Å", "structure": {"cell_A": [[4.009, 8.018, 0.0], [-8.018, 4.009, 0.0], [0.0, 0.0, 48.0]], "symbols": "Y P Y P Y P Y P Y P Y P Y P Y P Y P Y P Y P Y P Y P Y P Y P Y P Y P Y P Y P Y P Y P Y P Y P Y P Y P Nb B B Nb B B Nb Nb B B Nb Nb B B Nb B B Nb Nb B B Nb Nb B B Nb B B Nb Nb B B Nb Nb B B Nb B B Nb Nb B B Nb Nb B B Nb B B Nb Nb B B Nb Nb B B Nb B B Nb Nb B B Nb Nb B B Nb B B Nb Nb B B Nb Nb B B Nb B B Nb Nb B B Nb Nb B B Nb B B Nb Nb B B Nb Nb B B Nb B B Nb Nb B B Nb Nb B B Nb B B Nb Nb B B Nb Nb B B Nb B B Nb Nb B B Nb Nb B B Nb B B Nb Nb B B Nb Nb B B Nb B B Nb Nb B B Nb Nb B B Nb B B Nb Nb B B Nb Nb B B Nb B B Nb Nb B B Nb", "substrate_atoms": 50, "positions_from_the_learned_potential_A": [[-4.01, 4.01, 6.63], [-2.0, 6.02, 6.51], [-2.0, 6.02, 9.36], [-4.01, 4.01, 9.38], [-4.01, 4.01, 12.2], [-2.0, 6.01, 12.2], [-1.99, 6.03, 15.05], [-3.98, 4.0, 15.01], [-3.9, 4.13, 17.7], [-1.85, 5.96, 18.01], [-4.01, 8.02, 6.63], [-2.0, 10.03, 6.51], [-2.0, 10.02, 9.36], [-4.01, 8.02, 9.38], [-4.01, 8.02, 12.2], [-2.0, 10.02, 12.2], [-2.02, 10.04, 15.05], [-4.01, 8.02, 15.09], [-4.01, 8.02, 17.91], [-1.97, 10.17, 18.0], [-0.0, 0.0, 6.63], [-6.01, 6.02, 6.51], [-6.01, 6.02, 9.36], [-0.0, 0.0, 9.38], [0.0, 0.0, 12.2], [-6.01, 6.01, 12.2], [-6.0, 6.0, 15.05], [3.98, 8.02, 15.01], [3.91, 7.89, 17.7], [-6.04, 5.86, 17.99], [-0.0, 4.01, 6.63], [2.0, 6.02, 6.51], [2.0, 6.02, 9.36], [-0.0, 4.01, 9.38], [-0.0, 4.01, 12.2], [2.0, 6.01, 12.2], [1.99, 6.0, 15.05], [-0.0, 3.98, 15.0], [0.14, 3.89, 17.69], [1.85, 6.06, 18.01], [-0.0, 8.02, 6.63], [-2.0, 2.01, 6.51], [-2.0, 2.01, 9.36], [-0.0, 8.02, 9.38], [-0.0, 8.02, 12.2], [-2.0, 2.0, 12.2], [-2.0, 2.0, 14.94], [0.0, 8.05, 15.0], [-0.13, 8.13, 17.69], [-2.01, 2.0, 18.69], [2.99, 7.01, 41.49], [-0.01, 1.0, 40.77], [-3.52, 11.52, 39.82], [2.49, 8.52, 38.91], [-3.52, 11.52, 38.01], [-3.02, 10.02, 37.05], [2.99, 7.01, 36.3], [-0.01, 1.0, 34.47], [2.99, 7.01, 33.7], [-4.52, 9.52, 32.67], [-3.52, 11.52, 31.9], [2.49, 8.51, 30.07], [-3.52, 11.52, 29.31], [-0.01, 1.0, 28.34], [3.0, 7.01, 27.44], [-3.02, 10.02, 26.53], [-3.52, 11.52, 25.56], [2.49, 8.51, 24.82], [-3.51, 11.52, 22.98], [2.51, 8.52, 22.21], [3.06, 7.03, 21.24], [-0.01, 1.12, 20.41], [0.99, 3.0, 41.49], [1.99, 5.01, 40.77], [-5.53, 7.51, 39.82], [0.49, 4.51, 38.91], [-5.53, 7.51, 38.01], [-5.02, 6.01, 37.05], [0.99, 3.0, 36.3], [1.99, 5.01, 34.47], [0.99, 3.0, 33.7], [-6.53, 5.51, 32.67], [-5.53, 7.51, 31.9], [0.49, 4.51, 30.07], [-5.52, 7.51, 29.31], [1.99, 5.01, 28.34], [0.99, 3.0, 27.44], [-5.02, 6.01, 26.53], [-5.52, 7.51, 25.56], [0.49, 4.51, 24.82], [-5.52, 7.53, 22.95], [0.47, 4.52, 22.17], [0.97, 3.07, 21.23], [1.99, 5.09, 20.39], [-4.02, 8.01, 41.49], [-3.02, 10.02, 40.77], [-2.52, 8.52, 39.82], [-4.52, 9.52, 38.91], [-2.52, 8.52, 38.01], [-2.02, 7.01, 37.05], [-4.02, 8.01, 36.3], [-3.02, 10.02, 34.47], [-4.02, 8.01, 33.7], [-3.52, 6.51, 32.67], [-2.52, 8.51, 31.9], [-4.52, 9.52, 30.07], [-2.52, 8.51, 29.31], [-3.02, 10.02, 28.34], [-4.02, 8.01, 27.44], [-2.02, 7.01, 26.53], [-2.52, 8.51, 25.56], [-4.52, 9.52, 24.82], [-2.53, 8.5, 22.95], [-4.5, 9.52, 22.15], [-4.02, 8.01, 21.12], [-2.95, 10.02, 20.39], [-1.02, 9.02, 41.49], [-4.02, 3.0, 40.77], [0.49, 9.52, 39.82], [-1.52, 10.52, 38.91], [0.49, 9.52, 38.01], [0.99, 8.01, 37.05], [-1.02, 9.02, 36.3], [-4.02, 3.0, 34.47], [-1.01, 9.02, 33.7], [-0.51, 7.51, 32.67], [0.49, 9.52, 31.9], [-1.52, 10.52, 30.07], [0.49, 9.52, 29.31], [-4.02, 3.0, 28.34], [-1.01, 9.02, 27.44], [0.99, 8.01, 26.53], [0.49, 9.52, 25.56], [-1.52, 10.51, 24.82], [0.48, 9.51, 22.99], [-1.52, 10.51, 22.21], [-0.99, 8.95, 21.23], [-4.03, 2.87, 20.4], [-6.03, 4.0, 41.49], [-5.03, 6.01, 40.77], [-4.52, 4.51, 39.82], [-6.53, 5.51, 38.91], [-4.52, 4.51, 38.01], [-4.02, 3.0, 37.05], [-6.03, 4.0, 36.3], [-5.02, 6.01, 34.47], [-6.03, 4.0, 33.7], [-1.52, 10.52, 32.67], [-4.52, 4.51, 31.9], [-6.53, 5.51, 30.07], [-4.52, 4.51, 29.31], [-5.02, 6.01, 28.34], [-6.02, 4.01, 27.44], [-4.02, 3.0, 26.53], [-4.52, 4.5, 25.56], [-6.53, 5.51, 24.82], [-4.53, 4.5, 22.98], [-6.53, 5.52, 22.21], [-6.03, 4.0, 21.24], [-5.1, 6.01, 20.38], [-3.02, 5.01, 41.49], [-2.02, 7.01, 40.77], [-1.52, 5.51, 39.82], [-3.52, 6.51, 38.91], [-1.52, 5.51, 38.01], [-1.02, 4.0, 37.05], [-3.02, 5.01, 36.3], [-2.02, 7.01, 34.47], [-3.02, 5.01, 33.7], [-2.52, 3.5, 32.67], [-1.52, 5.51, 31.9], [-3.52, 6.51, 30.07], [-1.52, 5.51, 29.31], [-2.02, 7.01, 28.34], [-3.02, 5.01, 27.44], [-1.01, 4.0, 26.53], [-1.52, 5.51, 25.56], [-3.52, 6.51, 24.82], [-1.53, 5.51, 22.98], [-3.54, 6.51, 22.14], [-3.09, 4.99, 21.24], [-2.01, 6.93, 20.39], [-0.01, 6.01, 41.49], [0.99, 8.01, 40.77], [1.49, 6.51, 39.82], [-0.51, 7.51, 38.91], [1.49, 6.51, 38.01], [1.99, 5.01, 37.05], [-0.01, 6.01, 36.3], [0.99, 8.01, 34.47], [-0.01, 6.01, 33.7], [0.49, 4.51, 32.67], [1.49, 6.51, 31.9], [-0.51, 7.51, 30.07], [1.49, 6.51, 29.31], [0.99, 8.01, 28.34], [-0.01, 6.01, 27.44], [1.99, 5.01, 26.53], [1.49, 6.51, 25.56], [-0.52, 7.51, 24.82], [1.5, 6.5, 22.98], [-0.49, 7.5, 22.17], [-0.01, 6.01, 21.25], [1.12, 7.99, 20.39], [-2.02, 2.0, 41.49], [-1.02, 4.0, 40.77], [-0.51, 2.5, 39.82], [-2.52, 3.5, 38.91], [-0.51, 2.5, 38.01], [-0.01, 1.0, 37.05], [-2.02, 2.0, 36.3], [-1.02, 4.0, 34.47], [-2.02, 2.0, 33.7], [2.49, 8.51, 32.67], [-0.51, 2.5, 31.9], [-2.52, 3.5, 30.07], [-0.51, 2.5, 29.31], [-1.01, 4.0, 28.34], [-2.02, 2.0, 27.44], [-0.01, 1.0, 26.53], [-0.51, 2.5, 25.56], [-2.52, 3.5, 24.82], [-0.51, 2.51, 22.99], [-2.53, 3.5, 22.21], [-2.02, 2.0, 21.32], [-1.14, 4.03, 20.38]], "relaxed_positions_A": [[-4.01, 4.01, 6.63], [-2.0, 6.02, 6.51], [-2.0, 6.02, 9.36], [-4.01, 4.01, 9.38], [-4.01, 4.01, 12.2], [-2.0, 6.01, 12.2], [-2.0, 6.03, 15.03], [-3.98, 4.0, 15.02], [-3.92, 4.12, 17.71], [-1.87, 5.96, 18.0], [-4.01, 8.02, 6.63], [-2.0, 10.03, 6.51], [-2.0, 10.02, 9.36], [-4.01, 8.02, 9.38], [-4.01, 8.02, 12.2], [-2.0, 10.02, 12.2], [-2.03, 10.03, 15.03], [-4.01, 8.02, 15.09], [-4.01, 8.02, 17.93], [-1.98, 10.15, 17.99], [-0.0, 0.0, 6.63], [-6.01, 6.02, 6.51], [-6.01, 6.02, 9.36], [-0.0, 0.0, 9.38], [0.0, 0.0, 12.2], [-6.01, 6.01, 12.2], [-5.99, 6.0, 15.03], [3.98, 8.02, 15.02], [3.91, 7.91, 17.71], [-6.04, 5.88, 17.99], [-0.0, 4.01, 6.63], [2.0, 6.02, 6.51], [2.0, 6.02, 9.36], [-0.0, 4.01, 9.38], [0.0, 4.01, 12.2], [2.0, 6.01, 12.2], [2.0, 6.0, 15.03], [-0.0, 3.98, 15.01], [0.13, 3.9, 17.7], [1.86, 6.06, 18.0], [-0.0, 8.02, 6.63], [-2.0, 2.01, 6.51], [-2.0, 2.01, 9.36], [-0.0, 8.02, 9.38], [0.0, 8.02, 12.2], [-2.0, 2.0, 12.2], [-2.01, 2.0, 14.9], [-0.0, 8.04, 15.01], [-0.14, 8.12, 17.7], [-2.01, 2.0, 18.78], [3.0, 7.01, 41.54], [-0.01, 1.0, 40.83], [-3.52, 11.52, 39.87], [2.5, 8.52, 38.96], [-3.52, 11.52, 38.06], [-3.02, 10.02, 37.1], [3.0, 7.01, 36.35], [-0.01, 1.0, 34.52], [3.0, 7.01, 33.75], [-4.52, 9.52, 32.72], [-3.52, 11.52, 31.95], [2.49, 8.52, 30.12], [-3.52, 11.52, 29.36], [-0.01, 1.0, 28.4], [3.0, 7.01, 27.49], [-3.02, 10.02, 26.58], [-3.52, 11.52, 25.61], [2.5, 8.52, 24.87], [-3.52, 11.52, 23.02], [2.51, 8.52, 22.23], [3.07, 7.05, 21.24], [-0.02, 1.13, 20.44], [0.99, 3.0, 41.54], [1.99, 5.01, 40.83], [-5.52, 7.52, 39.87], [0.49, 4.51, 38.96], [-5.52, 7.52, 38.06], [-5.02, 6.01, 37.1], [0.99, 3.0, 36.35], [1.99, 5.01, 34.52], [0.99, 3.0, 33.75], [-6.53, 5.51, 32.72], [-5.52, 7.51, 31.95], [0.49, 4.51, 30.12], [-5.52, 7.51, 29.36], [2.0, 5.01, 28.4], [0.99, 3.0, 27.49], [-5.02, 6.01, 26.58], [-5.52, 7.51, 25.61], [0.49, 4.51, 24.86], [-5.51, 7.53, 22.95], [0.47, 4.52, 22.19], [0.96, 3.07, 21.23], [1.95, 5.11, 20.38], [-4.02, 8.02, 41.54], [-3.02, 10.02, 40.83], [-2.52, 8.52, 39.87], [-4.52, 9.52, 38.96], [-2.52, 8.52, 38.06], [-2.02, 7.01, 37.1], [-4.02, 8.02, 36.35], [-3.02, 10.02, 34.52], [-4.02, 8.02, 33.75], [-3.52, 6.51, 32.72], [-2.52, 8.52, 31.95], [-4.52, 9.52, 30.12], [-2.52, 8.52, 29.36], [-3.02, 10.02, 28.4], [-4.02, 8.02, 27.49], [-2.01, 7.01, 26.58], [-2.52, 8.52, 25.61], [-4.52, 9.52, 24.86], [-2.53, 8.5, 22.95], [-4.5, 9.52, 22.11], [-4.02, 8.01, 21.05], [-2.93, 10.07, 20.39], [-1.01, 9.02, 41.54], [-4.02, 3.0, 40.83], [0.49, 9.52, 39.87], [-1.51, 10.52, 38.96], [0.49, 9.52, 38.06], [0.99, 8.02, 37.1], [-1.01, 9.02, 36.35], [-4.02, 3.0, 34.52], [-1.01, 9.02, 33.75], [-0.51, 7.51, 32.72], [0.49, 9.52, 31.95], [-1.51, 10.52, 30.12], [0.49, 9.52, 29.36], [-4.02, 3.0, 28.4], [-1.01, 9.02, 27.49], [0.99, 8.02, 26.58], [0.49, 9.52, 25.61], [-1.51, 10.51, 24.86], [0.48, 9.51, 23.01], [-1.51, 10.52, 22.24], [-0.98, 8.95, 21.23], [-4.01, 2.87, 20.44], [-6.02, 4.01, 41.54], [-5.02, 6.01, 40.83], [-4.52, 4.51, 39.87], [-6.53, 5.51, 38.96], [-4.52, 4.51, 38.06], [-4.02, 3.0, 37.1], [-6.02, 4.01, 36.35], [-5.02, 6.01, 34.52], [-6.02, 4.01, 33.75], [-1.51, 10.52, 32.72], [-4.52, 4.51, 31.95], [-6.53, 5.51, 30.12], [-4.52, 4.51, 29.36], [-5.02, 6.01, 28.4], [-6.02, 4.01, 27.49], [-4.02, 3.0, 26.58], [-4.52, 4.51, 25.61], [-6.52, 5.52, 24.86], [-4.52, 4.51, 23.02], [-6.52, 5.51, 22.24], [-6.02, 4.01, 21.29], [-5.11, 5.96, 20.39], [-3.02, 5.01, 41.54], [-2.02, 7.01, 40.83], [-1.51, 5.51, 39.87], [-3.52, 6.51, 38.96], [-1.52, 5.51, 38.06], [-1.01, 4.01, 37.1], [-3.02, 5.01, 36.35], [-2.02, 7.01, 34.52], [-3.02, 5.01, 33.75], [-2.52, 3.5, 32.72], [-1.52, 5.51, 31.95], [-3.52, 6.51, 30.12], [-1.51, 5.51, 29.36], [-2.01, 7.01, 28.4], [-3.02, 5.01, 27.49], [-1.01, 4.01, 26.58], [-1.51, 5.51, 25.61], [-3.52, 6.51, 24.86], [-1.53, 5.51, 23.0], [-3.54, 6.51, 22.11], [-3.09, 4.97, 21.24], [-1.97, 6.91, 20.38], [-0.01, 6.01, 41.54], [0.99, 8.01, 40.83], [1.49, 6.51, 39.87], [-0.51, 7.51, 38.96], [1.49, 6.51, 38.06], [1.99, 5.01, 37.1], [-0.01, 6.01, 36.35], [0.99, 8.01, 34.52], [-0.01, 6.01, 33.75], [0.49, 4.51, 32.72], [1.49, 6.51, 31.95], [-0.51, 7.51, 30.12], [1.49, 6.51, 29.36], [0.99, 8.02, 28.4], [-0.01, 6.01, 27.49], [1.99, 5.01, 26.58], [1.49, 6.51, 25.61], [-0.51, 7.51, 24.86], [1.51, 6.51, 23.0], [-0.49, 7.5, 22.19], [-0.01, 6.01, 21.28], [1.12, 7.99, 20.41], [-2.02, 2.0, 41.54], [-1.01, 4.0, 40.83], [-0.51, 2.5, 39.87], [-2.52, 3.51, 38.96], [-0.51, 2.5, 38.06], [-0.01, 1.0, 37.1], [-2.02, 2.0, 36.35], [-1.01, 4.01, 34.52], [-2.01, 2.0, 33.75], [2.5, 8.52, 32.72], [-0.51, 2.5, 31.95], [-2.52, 3.5, 30.12], [-0.51, 2.5, 29.36], [-1.01, 4.01, 28.4], [-2.01, 2.0, 27.49], [-0.01, 1.0, 26.58], [-0.51, 2.5, 25.61], [-2.52, 3.5, 24.87], [-0.5, 2.51, 23.01], [-2.53, 3.5, 22.22], [-2.02, 2.0, 21.35], [-1.14, 4.03, 20.41]], "largest_force_eV_per_A": 0.025}, "notes_on_the_results": {"warnings": ["YP has few states at its Fermi level, which its faces, strain or doping can therefore move, and it's calculated without spin–orbit coupling. On this k-mesh its slab shows a gap of 0.27 eV, within which that level is unsure, and the standard errors allow half of it."]}, "run_times": ["structure search with the learned potential PET-MAD and D3 (226 atoms): 318 s on 16 vCPUs (AMD EPYC).", "r²SCAN+rVV10 relaxation of a slab in our DFT code, 5 runs (50 to 226 atoms): 19 to 711 s each on 16 vCPUs (AMD EPYC, Intel Xeon).", "r²SCAN+rVV10 single point of a slab in our DFT code, 2 runs (226 atoms): 309 to 668 s each on 60 vCPUs (Intel Xeon).", "r²SCAN+rVV10 single point of a slab in our DFT code, 3 runs (50 to 176 atoms): 41 to 324 s each on 16 vCPUs (Intel Xeon)."]}